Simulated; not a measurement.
{"formula": "C16H12BrN3S", "space_group": "P-1", "property": "effective masses", "method": {"name": "r²SCAN+rVV10 without spin–orbit coupling or phonons, as the bare bands' conductivity masses, averaged over each edge's carriers at 300 K", "program": "The DFT code and BoltzTraP2 26.3.1"}, "notes": ["A carrier's mass is the harmonic mean over directions.", "The distance to the next band is the least at one k-point, among the states within 0.1 eV of the edge.", "A density-of-states mass gives the effective density of states at 300 K, and can lie under the conductivity mass where a band isn't parabolic.", "Coordinates of k are in the reciprocal axes of the conventional cell."], "caution": "The crystal's structure or ground state is in some doubt; see the notes after the results.", "structure": {"cell": {"a": 6.809, "b": 8.16, "c": 13.614, "alpha": 100.6, "beta": 103.7, "gamma": 102.98}, "sites": [["C", "2i", 0.0841, 0.2804, 0.0607], ["C", "2i", 0.104, 0.0712, 0.2047], ["C", "2i", 0.1155, 0.9681, 0.2744], ["C", "2i", 0.1715, 0.2543, 0.2401], ["C", "2i", 0.1971, 0.0405, 0.3827], ["C", "2i", 0.215, 0.939, 0.4555], ["C", "2i", 0.2213, 0.5983, 0.5879], ["C", "2i", 0.2261, 0.5448, 0.2114], ["C", "2i", 0.2383, 0.5124, 0.669], ["C", "2i", 0.2375, 0.8612, 0.5237], ["C", "2i", 0.2522, 0.3272, 0.349], ["C", "2i", 0.2627, 0.7774, 0.6049], ["C", "2i", 0.2649, 0.2228, 0.4177], ["C", "2i", 0.3037, 0.6049, 0.7715], ["C", "2i", 0.3349, 0.8748, 0.7118], ["C", "2i", 0.3564, 0.7876, 0.7951], ["H", "2i", 0.0774, 0.8046, 0.9623], ["H", "2i", 0.0406, 0.0098, 0.122], ["H", "2i", 0.0589, 0.8282, 0.2449], ["H", "2i", 0.0846, 0.3833, 0.0201], ["H", "2i", 0.1394, 0.586, 0.2651], ["H", "2i", 0.1861, 0.2051, 0.0353], ["H", "2i", 0.1717, 0.5201, 0.5084], ["H", "2i", 0.1946, 0.604, 0.1462], ["H", "2i", 0.1984, 0.3716, 0.6495], ["H", "2i", 0.3093, 0.4667, 0.3792], ["H", "2i", 0.3315, 0.281, 0.5008], ["H", "2i", 0.3945, 0.5947, 0.2529], ["N", "2i", 0.1598, 0.3577, 0.172], ["N", "2i", 0.3907, 0.0477, 0.7469], ["N", "2i", 0.428, 0.8963, 0.8905], ["S", "2i", 0.4622, 0.0902, 0.8726], ["Br", "2i", 0.3293, 0.4949, 0.8824]], "relaxed_in": "r²SCAN+rVV10", "starting_structure": "a measured one from the Crystallography Open Database"}, "values": {"electron_mass_mₑ": 3.3, "electron_masses_by_direction_mₑ": {"at 9° from the normal to the ab plane": 1.4, "at 14° from [110]": 8.0, "at 21° from a": 20}, "electron_density_of_states_mass_mₑ": 5.4, "effective_density_of_conduction_states_at_300_K_per_cm3": 3.1e+20, "conduction_bottom_at": "Γ", "distance_to_the_next_conduction_band_eV": 0.1, "hole_mass_mₑ": 4.3, "hole_masses_by_direction_mₑ": {"at 10° from [101]": 3.1, "at 23° from a": 3.2, "at 7° from the normal to the ac plane": 15}, "hole_density_of_states_mass_mₑ": 3.8, "effective_density_of_valence_states_at_300_K_per_cm3": 1.8e+20, "valence_top_at": "zone-boundary point k = (0, 0.5, 0)", "distance_to_the_next_valence_band_eV": 0.29}, "ground_state": {"method": "r²SCAN+rVV10", "program": "dft", "energy_above_hull_meV_per_atom": 326, "magnetic_order": "none"}, "notes_on_the_results": {"notes": ["The remaining notes are on the crystal's structure and ground state.", "In our tests on crystals of molecules, so narrow a gap in r²SCAN+rVV10 was typically 25 to 40% narrower than HSE06's, which may itself be too narrow."], "on_the_method": {"known_error": "We have no test on crystals of molecules or on bands as narrow as its electrons' and holes', whose masses depend strongly on the functional, and whose real carriers often hop as small polarons."}}, "run_times": {"this_property": ["r²SCAN+rVV10 single point with band energies, 6 runs (66 atoms, 16 k-points): from 7 s (bands at 1 k-point) to 2.7 min (bands at 320 k-points) on 16 vCPUs, summing to 6.2 min.", "BoltzTraP2, band interpolation and Boltzmann transport (66 atoms, 4 bands, 582 irreducible k-points): 4 s on 4 vCPUs (Intel Xeon).", "Together these used 99 vCPU-minutes."]}}